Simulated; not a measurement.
{"step": "CCHCHCCCO* → CCHCHCC* + CO*", "face": "Ir(211)", "about": "Part of a network of reactions for the thermal atomic layer deposition of Ir on itself. The slab was cut from the crystal at rev-vdW-DF2's lattice (a = 3.859 Å), and is 8.5 Å thick, with its lowest 50% of atoms held. It has (111) terraces three atoms wide, between (100) steps. In rev-vdW-DF2's tests of this slab with Cl, CO and an adatom, a finer k-mesh than the energies' moved an energy of adsorption by up to 0.008 eV (0.4%), a wider cell (where the site was the same) by 0.009 eV (0.5%), and more held layers by 0.02 eV (1.2%), where the percentages are of those energies' mean size.", "method": "Plane-wave PAW DFT in our DFT code. rev-vdW-DF2 made the structures and vibrations, from starts that learned potentials proposed, and r²SCAN+rVV10, optB88-vdW and RPBE are single points on those structures. optB88-vdW is close kin to rev-vdW-DF2, so their agreement shows little, and RPBE has no dispersion, so it binds large fragments too weakly. A star marks what is adsorbed. Each fragment is alone in its cell on a clean face, where a film that grows is crowded and rough. Energies are electronic, with no zero-point energy unless they say so. The slab is Ir72, with its lowest 36 atoms held, in a cell of 1.09 nm² by 25 Å, with a dipole correction. Its k-mesh is 2×2 shifted for structures and 3×3 shifted for energies, which are extrapolated from a Gaussian smearing of 0.2 eV. Each energy had a search for lower electronic states. rev-vdW-DF2's also tested for a magnet, and the other methods have spin only where it found one. Wavenumbers are with the slab held still, so by the reduced mass the stretch of a bond to one of its atoms is too low, by up to about half where that atom is much the lighter. Reactants and products are each at their lowest found, and apart, from runs that aren't among those timed here. Atoms count as bonded within 1.22 times the sum of their covalent radii plus 0.1 Å, and hollows of different stacking aren't told apart.", "search": "The learned potential PET-MAD began 18 scans and 40 guesses with the bonds half made, and refined the lowest, which it also tried at 24 other places. Another learned potential climbed from 32 copies of the lowest tops. DFT tried 4 of the lowest paths, and a lower one may exist. Moves between sites and conformers are taken to be faster than the step. One calculator jumped between all these structures, which is the likely cause of any warning on its trajectory's energy.", "known_errors": ["Against 15 barriers of small molecules on Ru, Rh, Ir and NiAl, derived from measurements (three are those of functionals that match molecular beams, one of them RPBE), the mean absolute error was 0.41 eV (46% of the mean size) in rev-vdW-DF2, 0.50 (55%) in r²SCAN+rVV10, 0.35 (39%) in optB88-vdW and 0.16 (18%) in RPBE. On average rev-vdW-DF2 put the 7 from the gas 0.56 eV (77%) too low, the 5 splittings on the surface 0.29 eV (31%) too low and the 3 recombinations 0.28 eV (22%) too high. In rev-vdW-DF2, 29 differences between them of over 0.2 eV (0.87 on average) were 58% off, and 86% had the right sign. So rev-vdW-DF2 missed our pass mark (0.2 eV and 25%, with differences under 50% off and 85% right in sign). RPBE met it. Trends between faces are barely tested. No measured case had a halogen, a precursor or a large ligand, or was on Mo or a silicide.", "A random 162 steps were searched again on PET-MAD alone, about three times as hard and from another seed. In rev-vdW-DF2 its top was over 0.1 eV lower (about 14% of a typical barrier) in 24, and that much higher in 11. Only 10 of the lower ones were converged saddles that lead to the products, and those were at most 0.5 eV lower.", "As a test of the program alone, VASP made r²SCAN+rVV10 single points on the same structures for 1099 steps of smaller fragments without spin. Its barriers differed from our DFT code's by a mean 0.004 eV (0.6% of their mean size), and by at most 0.03."], "outcome": "The top is a saddle that was converged on DFT's forces, with a negative curvature along its mode. DFT relaxations from its two sides gave the structures before and after it. Those could stop at 0.05 eV/Å, so either may be a shelf and no true minimum.", "top_above_the_reactants_eV": {"rev-vdW-DF2": 0.26, "r²SCAN+rVV10": 0.37, "optB88-vdW": 0.14, "RPBE": 0.02, "range": "0.35 eV, 177% of their mean size (0.23 eV without RPBE)"}, "reaction_energy_eV": {"rev-vdW-DF2": -1.39, "r²SCAN+rVV10": -1.53, "optB88-vdW": -1.45, "RPBE": -1.74, "range": "0.35 eV, 23% of their mean size (0.14 eV without RPBE)", "signs": "agree"}, "rates": {"about": "By transition-state theory, at kT/h over the highest in free energy of the top and the two sides, with no tunnelling, diffusion or count of equivalent paths. Where two fragments meet, a constant is per site, and is to be multiplied by both coverages. The adsorbate's atoms vibrate harmonically on a rigid slab, with imaginary modes and those under 50 cm⁻¹ raised to that, which understates the entropy of what is loosely bound.", "°C": [200, 300, 400], "forward": {"rev-vdW-DF2_zero_point_change_to_the_top_eV": -0.07, "rev-vdW-DF2_prefactor_over_the_top_at_300_°C_per_s": "2.5e+13", "log10_rate_constant_per_s": {"rev-vdW-DF2": [11.3, 11.8, 12.1], "r²SCAN+rVV10": [10.2, 10.8, 11.3], "optB88-vdW": [12.6, 12.8, 13.0], "RPBE": [13.0, 13.1, 13.1], "range": [2.8, 2.3, 1.8], "range_without_RPBE": [2.4, 2.0, 1.7]}}, "backward": {"rev-vdW-DF2_zero_point_change_to_the_top_eV": -0.06, "rev-vdW-DF2_prefactor_over_the_top_at_300_°C_per_s": "5.1e+12", "log10_rate_constant_per_s": {"rev-vdW-DF2": [-4.3, -1.3, 0.8], "r²SCAN+rVV10": [-7.0, -3.5, -1.0], "optB88-vdW": [-3.7, -0.8, 1.3], "RPBE": [-6.4, -3.1, -0.7], "range": [3.3, 2.7, 2.3], "range_without_RPBE": [3.3, 2.7, 2.3]}}}, "in_rev-vdW-DF2": {"apart": {"CCHCHCCCO*": "C to 3 Ir; C to 1 Ir (×3); C to 2 Ir (×2)", "CCHCHCC*": "C to 3 Ir (×2); C to 2 Ir; C to 1 Ir (×2)", "CO*": "C to 1 Ir"}, "along_the_path": {"before": {"eV_against_the_top_on_the_structures_mesh": -0.17, "parting_C7–C8_Å": 1.5, "bonded": "C to 3 Ir; C to 1 Ir; C to 2 Ir (×2)"}, "top": {"eV_against_the_top_on_the_structures_mesh": 0.0, "parting_C7–C8_Å": 1.79, "bonded": "C to 3 Ir; C to 1 Ir; C to 2 Ir (×2)"}, "after": {"eV_against_the_top_on_the_structures_mesh": -0.87, "parting_C7–C8_Å": 3.14, "bonded": "C to 3 Ir (×2); C to 1 Ir; C to 4 Ir"}}, "at_the_top": {"bonds_to_the_slab_Å": {"C1–Ir(s)": [2.0, 2.0, 2.13], "C6–Ir(s)": [2.0], "C7–Ir(s)": [2.13, 2.13], "C8–Ir(s)": [2.07, 2.08]}, "own_bonds_Å": {"C1–C2": 1.42, "C2–H3": 1.09, "C2–C4": 1.39, "C4–H5": 1.09, "C4–C6": 1.4, "C6–C7": 1.41, "C7–C8": 1.79, "C8–O9": 1.2}, "bader_charge_e": -0.9, "bader_charges_e": {"C1": -0.4, "C2": 0.01, "H3": 0.08, "C4": 0.04, "H5": 0.1, "C6": -0.13, "C7": -0.27, "C8": 0.72, "O9": -1.05}, "work_function_eV": {"clean": 5.53, "with_it": 5.35}, "d_band_centre_of_the_bonded_atoms_when_clean_eV": -2.05, "largest_move_of_a_slab_atom_Å": 0.17, "wavenumbers_cm-1": "365i 105 166 172 223 242 275 349 350 384 408 479 510 554 669 745 758 888 972 1073 1138 1280 1374 1439 1650 3084 3099", "structure_Å": "C1 0.00 0.00 1.11; C2 -0.42 -0.52 2.37; H3 -0.06 -0.08 3.31; C4 -1.30 -1.59 2.31; H5 -1.72 -2.10 3.18; C6 -1.62 -1.98 1.01; C7 -2.41 -2.94 0.34; C8 -3.30 -4.05 1.43; O9 -3.22 -3.94 2.63; Ir(s) -0.83 -1.02 -0.56; Ir(s) -0.56 1.61 0.07; Ir(s) 1.69 -0.23 0.07; Ir(s) -3.32 -1.90 -1.28; Ir(s) -1.20 -3.63 -1.28; Ir(s) -4.83 -3.73 0.06; Ir(s) -2.69 -5.48 0.06"}}, "run_times": ["a search for a fragment's poses with the learned potential PET-MAD (81 atoms): 992 s on 16 vCPUs (Intel Xeon).", "a search for a step's saddles with the learned potential PET-MAD (81 atoms): 915 s on 16 vCPUs (AMD EPYC).", "rev-vdW-DF2 search for a saddle and its ends in our DFT code, with the learned potential PET-MAD choosing the steps, 2 runs (81 atoms): 622 to 1,463 s each on 16 vCPUs (AMD EPYC, Intel Xeon).", "rev-vdW-DF2 relaxation of a slab in our DFT code (72 atoms): 37 s on 16 vCPUs (AMD EPYC).", "rev-vdW-DF2 single point on a slab in our DFT code, with a search for lower electronic states, 3 runs (72 to 81 atoms): 23 to 673 s each on 16 vCPUs (AMD EPYC, Intel Xeon).", "r²SCAN+rVV10 single point on a slab in our DFT code, with a search for lower electronic states, 2 runs (72 to 81 atoms): 120 to 588 s each on 16 vCPUs (AMD EPYC, Intel Xeon).", "optB88-vdW single point on a slab in our DFT code, with a search for lower electronic states, 2 runs (72 to 81 atoms): 48 to 69 s each on 16 vCPUs (AMD EPYC).", "RPBE single point on a slab in our DFT code, with a search for lower electronic states, 2 runs (72 to 81 atoms): 37 to 59 s each on 16 vCPUs (AMD EPYC).", "searches for saddles and their ends with a learned potential, and not DFT (81 atoms): 19 s on one shared H100.", "rev-vdW-DF2 force constants of an adsorbate by finite differences in our DFT code, 2 runs (81 atoms): 553 to 1,183 s each on 16 vCPUs (AMD EPYC, Intel Xeon)."]}